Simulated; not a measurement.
{"formula": "Mg2Sn2As3P", "space_group": "C2", "property": "point defect", "of": {"defect": "Al on Sn's site"}, "method": {"name": "r²SCAN+rVV10 supercell at one k-point, searched from several starting structures in PBEsol, corrected for its size, and set against HSE06's band edges", "program": "VASP 6.6.1, with our DFT code for the band edges and the permittivity, and pydefect 0.10.1 for the correction", "known_error": "Twenty-four acceptors' levels were 0.26 eV from measured ones on average, and mostly too deep; formation energies were 0.5 eV off for Schottky and Frenkel pairs, nearly all in halides, and a like calculation of neutral oxygen vacancies was 0.8 eV off."}, "notes": ["Charges from +1 to −1 were calculated, in a supercell of 48 atoms whose images lie 11.2 Å apart. There, at one mean-value k-point, away from Γ, VASP relaxed nine defect structures with PBEsol, and then, with r²SCAN+rVV10, the best at each charge that the defect held. A relaxation stops, often at its first step in the second functional, once it is predicted to gain under 4 meV more in the first or 8 meV in the second, and that gain is counted. One that runs out of steps may have up to 50 meV left. The size correction (after Kumagai and Oba) uses a static permittivity of 11.3 to 12.2 by axis.", "Only the nearest neighbours are listed, so longer bonds may be left out.", "The remaining notes are on the crystal's structure and ground state.", "The gap in r²SCAN+rVV10 is typically 20 to 30% too narrow, by our tests."], "caution": "Some of these results are doubtful; see the notes after them.", "values": {"host_band_gap_eV": 1.49, "stable_charges": [0, -1], "transition_levels": [{"charges": "0/-1", "above_valence_band_eV": 0.04, "below_conduction_band_eV": 1.44, "kind": "shallow acceptor"}], "formation_energy_with_fermi_level_at_valence_band_top_eV": {"0": 1.43, "-1": 1.47}, "formation_energy_with_fermi_level_in_mid_gap_eV": 0.73, "growth_for_these_energies": {"favours_the_defect": "most", "chemical_potentials_from_elements_at_0_K_eV": {"Al": -1.27, "Sn": -0.02}, "in_equilibrium_with": ["solid Sn₄As₃ from the Materials Project", "solid Mg₃P₂ from the Materials Project", "solid MgP₄ from the Materials Project", "solid MgSnAs₂ from the Materials Project", "solid AlP from the Materials Project"]}}, "structure": {"cell": {"a": 13.186, "b": 6.044, "c": 6.004, "beta": 116.86}, "sites": [["Mg", "4c", 0.121, 0, 0.8629], ["Sn", "4c", 0.1242, 0.5105, 0.3777], ["As", "2a", 0, 0.2578, 0], ["As", "4c", 0.2502, 0.2579, 0.7533], ["P", "2b", 0, 0.7493, 0.5]], "relaxed_in": "r²SCAN+rVV10", "starting_structure": "a calculated one from the Open Quantum Materials Database"}, "ground_state": {"method": "r²SCAN+rVV10", "program": "our DFT code", "energy_above_hull_meV_per_atom": 2, "magnetic_order": "none"}, "notes_on_the_results": {"notes": ["Aligned by the mean electrostatic potential, HSE06's valence-band top lies 0.20 eV below r²SCAN+rVV10's, and its conduction-band bottom 0.11 eV above r²SCAN+rVV10's, whose gap is 1.17 eV with the supercell's settings. These values leave out spin–orbit coupling, which narrows the ground state's gap by 0.05 eV. Unless it is said below, a deep level stays put while those edges move, so its depth changes by that edge's shift.", "The level (0/−1) is shallow: no deeper state of its hole was found by a search that began in PBEsol, and a hydrogen-like model with a calculated band mass of 0.42 free-electron masses binds it by roughly 0.042 eV.", "At a charge of −1, it has 1 P at 2.37 Å and 3 As at 2.46 Å, where Sn had 1 P at 2.53 Å and 3 As at 2.61 Å.", "These energies put the crystal 2 meV per atom above its competing phases of other formulas, which is within the functional's error, so it is taken as level with them, which narrows the chemical potentials' range or fixes them.", "With the Fermi level at the valence-band top, the formation energy is 5.07 eV at a charge of +1. By these runs that charge is never stable, and in a larger cell the defect may not keep it.", "With the Fermi level less than 0.01 eV below the conduction-band bottom its energy is below zero, so it would form until it had pushed the Fermi level back."]}, "run_times": {"this_property": ["Our DFT code, r²SCAN single point, 2 runs (8 atoms): 10 s (50 k-points) and 17 s (200 k-points) on 4 vCPUs (AMD EPYC).", "Our DFT code, r²SCAN single point with band energies, 3 runs (8 atoms): from 8 s (50 k-points, bands at 5 k-points) to 20 s (50 k-points, bands at 106 k-points) on 4 vCPUs (AMD EPYC), summing to 47 s.", "Our DFT code, HSE06 single point with band energies (8 atoms, 75 k-points, bands at 3 k-points): 2.0 min on 16 vCPUs (AMD EPYC).", "Our DFT code, r²SCAN DFPT Γ-point phonons, permittivity and Born charges with their ground state (8 atoms, 120 k-points, 8×8×8 k-mesh for the density and further k-points of its own for the field's response): 2.8 min on 16 vCPUs (AMD EPYC).", "pydefect, finite-size charge corrections, 8 runs: 2 to 3 s each on 4 vCPUs (AMD EPYC), summing to 22 s.", "Its runs, timed or not, include those on the perfect crystal, and any on an element, but not those behind its hull of competing phases."]}}